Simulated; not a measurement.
{"formula": "Ti4NbRu", "space_group": "C2/m", "property": "electric field gradients and quadrupole couplings", "method": {"name": "r²SCAN", "program": "dft", "known_error": "In our tests on 74 crystals, none a known magnet or with a U, 83 quadrupole couplings lay typically 10% from the measured ones, but small ones can be far off, and in four salts with nearly degenerate d orbitals Fe's Mössbauer splittings were mostly 1.6 to 3 times too large."}, "notes": ["The gradients are for atoms at rest. Vzz is the tensor's principal value of largest size. A coupling is the size of eQVzz/h, for the isotope's tabulated quadrupole moment Q (Stone, IAEA, INDC(NDS)-0833, 2021). A site's number counts its element's sites in the structure's order.", "The gradients are those of the magnetic state, whose order, uneven filling of the orbitals or slight distortion can give a site a gradient or an asymmetry that the structure's symmetry forbids. Where it makes a site's atoms differ, the largest is given. An NQR line leaves out the hyperfine field of that order, which would split it."], "caution": "Some of these results are doubtful; see the notes after them.", "structure": {"cell": {"a": 9.544, "b": 4.467, "c": 5.612, "beta": 125.23}, "sites": [["Ti", "4i", 0.3135, 0, 0.6722], ["Ti", "4i", 0.3438, 0, 0.1916], ["Nb", "2a", 0, 0, 0], ["Ru", "2c", 0, 0, 0.5]], "relaxed_in": "r²SCAN", "starting_structure": "a calculated one from the Alexandria database"}, "values": {"sites": {"Ti1": {"Vzz_1e21_V_per_m2": 0.89, "asymmetry": 0.98, "isotope": "49Ti", "quadrupole_coupling_size_MHz": 5.29, "highest_NQR_line_MHz": 1.02}, "Ti2": {"Vzz_1e21_V_per_m2": 1.29, "asymmetry": 0.84, "isotope": "49Ti", "quadrupole_coupling_size_MHz": 7.69, "highest_NQR_line_MHz": 1.53}, "Nb": {"Vzz_1e21_V_per_m2": -3.81, "asymmetry": 0.98, "isotope": "93Nb", "quadrupole_coupling_size_MHz": 29.5, "highest_NQR_line_MHz": 4.51}, "Ru": {"Vzz_1e21_V_per_m2": 5.06, "asymmetry": 0.57, "isotope": "101Ru", "quadrupole_coupling_size_MHz": 56.3, "highest_NQR_line_MHz": 16.0}}}, "ground_state": {"method": "r²SCAN", "program": "dft", "energy_above_hull_meV_per_atom": 40, "magnetic_order": "ferromagnetic", "kind_of_order_is_decided_in_this_method": false}, "notes_on_the_results": {"notes": ["By Löwdin's projections, Nb's d orbitals hold 4.55 electrons, and dxy + dx²−y² − (dxz + dyz)/2 − dz² is +0.28, with z along the axis of Vzz. These counts move charge from anions to cations, so they compare only between sites with like neighbours, and to about 0.03 electron. A positive imbalance makes Vzz more positive, but uneven p orbitals, which aren't counted, often outweigh it.", "At Ti1, Ti2 and Ru, a coarser mesh of k-points may change the gradient by up to a quarter, or by 0.04 × 10²¹ V/m² where it is small.", "Where the asymmetry is near 1, Vzz's sign and axis say little.", "The remaining notes are on the crystal's structure and ground state.", "The magnetic order is undecided, since the lowest states are too close to rank with confidence. DFT often gives a metal weak moments that the real one lacks, so this one's may not be real."]}, "run_times": {"this_property": ["r²SCAN single point with electric field gradients, 2 runs (6 atoms, spin-polarised): 79 s (1,920 k-points) and 2.6 min (3,888 k-points) on 16 vCPUs (AMD EPYC).", "r²SCAN single point (6 atoms, 972 k-points, spin-polarised): 52 s on 16 vCPUs (AMD EPYC).", "Together these used 77 vCPU-minutes."]}}